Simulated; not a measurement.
{"formula": "SbOF", "space_group": "Pnma", "property": "point defect", "of": {"defect": "N on O's site"}, "method": {"name": "r²SCAN+rVV10 supercell at one k-point, searched from several starting structures in PBEsol, relaxed in VASP, given its energies by single points in our DFT code, corrected for its size, and set against HSE06's band edges", "program": "VASP 6.6.1 for the supercells' structures, with our DFT code for their energies, our DFT code for the band edges and the permittivity, and pydefect 0.10.1 for the correction", "known_error": "Twenty-four acceptors' levels were 0.26 eV from measured ones on average, and mostly too deep, and localised holes were up to 0.8 eV too deep; formation energies were 0.5 eV off for Schottky and Frenkel pairs, nearly all in halides, and a like calculation of neutral oxygen vacancies was 0.8 eV off. All those tests but the oxygen vacancies' had VASP's energies for the supercells, and not our DFT code's. The cells weren't relaxed again in our DFT code, which would usually change the energies only slightly."}, "notes": ["Charges from +3 to −1 were calculated, in a supercell of 48 atoms whose images lie 9.8 Å apart. There, at one mean-value k-point, away from Γ, VASP relaxed 16 defect structures with PBEsol, and then, with r²SCAN+rVV10, the best at each charge that the defect held. A relaxation stops, often at its first step in the second functional, once it is predicted to gain under 4 meV more in the first or 8 meV in the second, and that gain is counted. One that runs out of steps may have up to 50 meV left. The size correction (after Kumagai and Oba) uses a static permittivity of 7 to 44 by axis.", "The remaining notes are on the crystal's structure and ground state.", "The gap in r²SCAN+rVV10 is typically 20 to 30% too narrow, by our tests."], "caution": "Some of these results are doubtful; see the notes after them.", "structure": {"cell": {"a": 8.861, "b": 4.074, "c": 5.36}, "sites": [["Sb", "4c", 0.0718, 0.25, 0.2188], ["O", "4c", 0.4426, 0.25, 0.5891], ["F", "4c", 0.2666, 0.25, 0.0428]], "relaxed_in": "r²SCAN+rVV10", "starting_structure": "a measured one from the Crystallography Open Database"}, "values": {"host_band_gap_eV": 4.18, "stable_charges": null, "transition_levels": [{"charges": "+3/+1", "above_valence_band_eV": null, "below_conduction_band_eV": null}, {"charges": "+1/0", "above_valence_band_eV": null, "below_conduction_band_eV": null}, {"charges": "0/-1", "above_valence_band_eV": null, "below_conduction_band_eV": null}], "formation_energy_with_fermi_level_at_valence_band_top_eV": {"+3": null, "+2": null, "+1": null, "0": 3.01, "-1": 4.13}, "formation_energy_with_fermi_level_in_mid_gap_eV": 2.03, "growth_for_these_energies": {"favours_the_defect": "most", "chemical_potentials_from_elements_at_0_K_eV": {"N": -1.03, "O": -2.46}, "in_equilibrium_with": ["N₂ gas at 1000 K and 1 bar", "elemental Sb", "solid Sb₃O₂F₅ from the Materials Project"]}, "unpaired_electrons": {"+3": null, "+1": null, "0": 1, "-1": 0}}, "ground_state": {"method": "r²SCAN+rVV10", "program": "our DFT code", "energy_above_hull_meV_per_atom": 0, "magnetic_order": "none"}, "notes_on_the_results": {"notes": ["Aligned by the mean electrostatic potential, HSE06's valence-band top lies 0.38 eV below r²SCAN+rVV10's, and its conduction-band bottom 0.31 eV above r²SCAN+rVV10's, whose gap is 3.50 eV with the supercell's settings. These values leave out spin–orbit coupling, which narrows the ground state's gap by 0.03 eV. Unless it is said below, a deep level stays put while those edges move, so its depth changes by that edge's shift.", "The formation energies and levels are from single points in our DFT code with r²SCAN+rVV10, at the same k-point, on the structures that VASP relaxed: the perfect cell's and the defect's at charges of +3, +2, +1, 0 and −1, and also as the trapped hole distorts it. The elements' energies are our DFT code's too, as the chemical potentials are. The structures, the spins, the orbitals that decide which states count and the relaxation that follows a capture are VASP's. So are r²SCAN's own gap and band edges above, and the energy by which the perfect crystal traps a carrier, which therefore compares only roughly with the energies here.", "The level (+1/0) isn't settled, since if the localised hole comes out too deep, it comes out too near the valence band. At the level (0/−1) the hole is localised on and around one Sb (one with 1 F, 1 N and 2 O neighbours). Its energy is taken from the orbital that it empties, in the distorted cell with that orbital filled, since r²SCAN would spread it out, and moves with the valence-band top from r²SCAN to HSE06. In our tests holes that spread this far over their neighbours came out 0.2 to 0.3 eV too deep in a cell of the usual size.", "At a charge of −1, it has 3 Sb at 2.01 to 2.06 Å, where O had 3 Sb at 2.01 to 2.16 Å. At a charge of +1, it has 3 Sb at 1.96 to 2.15 Å, where O had 3 Sb at 2.01 to 2.16 Å, and lies 0.3 Å off the site, and one F atom has moved 2.1 Å off its site. At a charge of +3, it has 3 Sb at 1.99 to 2.09 Å, where O had 3 Sb at 2.01 to 2.16 Å, and lies 0.6 Å off the site, and one F atom has moved 2.7 Å off its site. At a charge of 0 the defect has the localised hole. 29% of its orbital is on one Sb, with 29% on one N, 12% on one O and 7% on another Sb nearby. The first Sb's bond to F, of 2.00 Å, shortens by 0.04 Å, its 2 bonds to O, of 2.03 to 2.33 Å, shorten by between 0.05 and 0.22 Å, and its bond to N, of 2.06 Å, shortens by 0.01 Å. The Sb moves 0.18 Å relative to those neighbours.", "The following capture's numbers are only for information, and aren't settled, since the carrier is loosely trapped, and in GaN such a one's emission came out 0.8 eV too low. At a charge of 0 the defect can capture an electron from the conduction-band bottom, which frees 3.07 eV. The atoms then move, by 3.3 amu^½ Å in mass-weighted distance, and give 0.91 eV to phonons, so the emission peaks at 2.16 eV. Of that relaxation, 0.38 eV is the correction for the cell's size, mostly for the ions' polarisation beyond it. The motion and its forces are only those within the cell. By the forces that set off that motion, the phonons' mean energy is 52 meV, and so the Huang–Rhys factor is 18. That makes the band 0.51 eV wide at half its height in the cold, and 0.58 eV at 300 K. The two states' parabolas cross 1.3 eV up, which is the classical barrier to capture without light. Any error in HSE06's gap passes into these energies.", "At a charge of +3 at least one starting structure didn't settle, or rearranged the whole cell, and is left out.", "By this method a hole also traps itself in the perfect crystal, by perhaps 0.21 eV, so no more than the rest of its depth binds it to the defect.", "F₂, N₂ and O₂ are taken as no richer than at 1000 K and 1 bar, and all else is at 0 K. With the Fermi level less than 0.06 eV below the conduction-band bottom its energy is below zero, so it would form until it had pushed the Fermi level back.", "By this method, the last hole at a charge of +3 is bound hardly more deeply, if at all, than one that traps itself in the perfect crystal, which gains perhaps 0.21 eV with its self-interaction avoided. So it may belong or pass to the host, and that charge may not be stable. Only the nearest neighbours are listed, so longer bonds may be left out. HSE06 often makes so wide a gap too narrow, by a few tenths of an eV or, in the widest, by over 2 eV, so levels may lie further from one edge or both than is given, and one just inside the true gap may be missed. The edges' error also passes into the formation energies of charged states, and of those with a shallow or localised carrier.", "With two or more holes, this defect may have a lower structure than the search found, since the atoms around it can then bond or move in more ways than were tried. So the values that this is likeliest to change aren't given, and the others are for the structures that were found."]}, "run_times": {"this_property": ["Our DFT code, r²SCAN single point, 2 runs (12 atoms): 7 s (48 k-points) and 9 s (180 k-points) on 4 vCPUs (AMD EPYC).", "Our DFT code, r²SCAN single point with band energies, 4 runs (12 atoms): from 9 s (48 k-points, bands at 6 k-points) to 19 s (48 k-points, bands at 84 k-points) on 4 vCPUs (AMD EPYC), summing to 52 s.", "Our DFT code, HSE06 single point with band energies (12 atoms, 32 k-points, bands at 3 k-points): 36 s on 16 vCPUs (AMD EPYC).", "Our DFT code, r²SCAN DFPT Γ-point phonons, permittivity and Born charges with their ground state (12 atoms, 48 k-points, further k-points of its own for the field's response): 24 s on 16 vCPUs (AMD EPYC).", "pydefect, finite-size charge corrections, 28 runs: 2 to 3 s each on 4 vCPUs, summing to 67 s.", "Our DFT code, r²SCAN+rVV10 single point, 7 runs (48 atoms, 1 k-point): from 11 s to 53 s (spin-polarised, charged cell) on 4 vCPUs (Intel Xeon), summing to 3.5 min.", "Our DFT code, r²SCAN+rVV10 single point with band energies, 2 runs (12 atoms, 108 k-points): 8 s (bands at 4 k-points) and 27 s (bands at 14 k-points) on 4 vCPUs (Intel Xeon).", "Its runs, timed or not, include those on the perfect crystal, and any on an element, but not those behind its hull of competing phases."]}}